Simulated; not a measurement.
{"material": "amorphous As₁₁Se₆₁Te₂₈", "nominal_atomic_percent": {"As": 11.0, "Se": 61.0, "Te": 28.0}, "how_its_cells_were_made": "A learned potential (a NEP) cooled 6 melts of about 100 atoms (starting temperature 1200 K) at 0.7 K/ps, under 0.3 GPa, and another, PET-MAD, annealed them. VASP, in r²SCAN+rVV10 without spin, then relaxed each glass's atoms and volume at 0 K. The melts were cooled under a load, which was chosen to bring six trial glasses near their measured densities. So fast a quench leaves more disorder than a real glass has, and the composition may really crystallise or unmix.", "cell": "Number 4 of 6. One cell's values scatter about the glass's.", "atoms_in_the_cell": {"As": 12, "Se": 62, "Te": 28}, "structure": {"method": "A learned potential's quench, last relaxed in r²SCAN+rVV10 by our DFT code.", "cubic_cell_side_angstrom": 14.691, "positions_angstrom": {"As": [[5.39, 7.35, 3.96], [5.25, 0.65, 11.59], [0.3, 2.07, 0.81], [12.61, 7.55, 4.05], [10.03, 6.78, 8.35], [5.28, 4.13, 3.51], [6.89, 0.25, 13.51], [1.1, 2.96, 7.58], [4.22, 12.11, 9.65], [1.95, 7.51, 4.95], [11.23, 8.72, 13.12], [3.52, 12.95, 14.63]], "Se": [[12.93, 11.48, 7.2], [13.8, 9.66, 3.8], [11.09, 12.35, 3.39], [8.92, 13.14, 3.85], [6.59, 12.5, 9.56], [5.56, 2.46, 1.86], [10.53, 8.89, 4.16], [0.48, 4.79, 8.96], [0.74, 4.59, 0.91], [3.06, 12.67, 2.36], [7.17, 8.17, 1.15], [11.63, 8.56, 8.15], [13.27, 6.77, 6.25], [0.31, 5.68, 5.0], [3.18, 3.24, 4.35], [0.35, 12.54, 14.63], [3.32, 0.75, 14.35], [0.42, 9.46, 9.88], [12.79, 2.03, 0.04], [11.56, 4.5, 2.84], [9.7, 2.38, 8.74], [10.22, 3.55, 1.14], [8.17, 3.58, 9.91], [8.32, 13.35, 12.43], [1.49, 0.27, 4.98], [4.16, 3.95, 13.53], [8.15, 4.71, 1.34], [4.28, 9.48, 3.52], [5.26, 14.43, 4.4], [9.97, 12.73, 9.29], [6.01, 1.39, 5.83], [3.73, 13.5, 11.61], [13.83, 13.35, 10.61], [8.56, 5.72, 4.93], [5.45, 6.5, 11.06], [8.61, 2.78, 12.26], [14.37, 7.06, 12.96], [0.9, 1.44, 9.45], [8.15, 1.97, 5.01], [0.68, 13.16, 2.17], [5.82, 13.53, 0.53], [2.95, 14.01, 6.58], [9.63, 9.67, 11.66], [10.65, 9.69, 0.7], [3.55, 3.22, 7.59], [9.51, 13.16, 14.54], [3.95, 6.38, 5.69], [12.32, 0.63, 8.19], [1.39, 8.64, 6.98], [4.33, 10.2, 7.01], [1.23, 1.28, 13.42], [13.2, 1.25, 3.94], [4.4, 6.02, 2.2], [3.91, 3.45, 9.87], [4.45, 9.9, 10.59], [11.8, 12.92, 14.2], [10.12, 6.58, 13.47], [10.97, 5.64, 10.39], [6.17, 10.83, 3.69], [8.18, 7.78, 9.56], [6.47, 0.16, 9.56], [6.49, 7.15, 7.9]], "Te": [[0.03, 9.88, 14.39], [2.92, 5.8, 10.2], [9.43, 7.01, 1.29], [10.42, 11.69, 6.95], [4.66, 9.97, 0.08], [10.47, 1.13, 11.99], [0.53, 11.44, 11.51], [2.93, 7.82, 13.91], [8.79, 8.13, 5.83], [11.51, 2.91, 4.82], [1.92, 11.09, 6.33], [12.12, 14.23, 1.95], [12.72, 2.73, 12.03], [12.04, 3.71, 9.11], [6.15, 10.25, 12.46], [0.9, 8.95, 2.12], [6.25, 11.59, 6.25], [3.49, 1.08, 2.98], [5.37, 6.2, 13.55], [13.21, 5.55, 14.66], [7.15, 4.89, 6.96], [1.86, 5.08, 12.93], [8.29, 10.64, 0.57], [9.4, 14.55, 5.97], [13.51, 14.01, 6.54], [11.45, 11.5, 10.86], [13.14, 7.82, 10.21], [1.16, 13.74, 8.6]]}}, "density": {"method": "The volume that VASP's r²SCAN+rVV10 gave after the learned potential's quench.", "known_error": "It was about 4% under the measured density in 32 chalcogenide glasses and films.", "g_per_cm3": 4.91}, "thermal_conductivity": {"method": "Calculated by the harmonic theory of Allen and Feldman, in r²SCAN+rVV10 without spin, by our plane-wave PAW DFT code. That relaxed the cell's atoms again at its volume, to 0.003 eV/Å, and found its force constants by perturbation theory, at 300 eV and Γ. They were interpolated to 4×4×4 wavevectors, with the long-ranged forces of the Born charges. A mode's diffusivity sums its couplings to the others by the heat flux, and we gave that sum's delta function a Gaussian's standard deviation of 0.32 meV, which is four spacings of the lower half of the modes. The modes have Bose–Einstein statistics, and the structure is frozen at every temperature. Anharmonicity, the long free paths of sound waves, any electrons' heat and a film's interfaces are left out.", "known_error": "It usually reads low, and it failed its check on changes. For about 35 chalcogenide glasses and films at room temperature, it gave a median of about 0.75 of the measured value, and 0.6 to 1.15 for eight in ten. Most bulk selenides read about 0.7, as did Ge₂Sb₂Te₅, the best-measured film, while one laboratory's films and two Te-rich glasses mostly read high. It followed the changes among bulk Ge–Ga–Se glasses, but among like tellurides it did worse than assuming none. Other temperatures are unchecked, and many such glasses soften or crystallise below 600 K.", "at_300_k_w_per_m_k": 0.135, "along_x_y_and_z_at_300_k_w_per_m_k": [0.125, 0.147, 0.134], "by_temperature_w_per_m_k": {"100 K": 0.126, "150 K": 0.132, "200 K": 0.134, "250 K": 0.135, "300 K": 0.135, "400 K": 0.136, "500 K": 0.136, "600 K": 0.136}}, "dielectric_response": {"method": "Perturbation theory in r²SCAN+rVV10 by our DFT code, on one shifted k-point, with the ions' part from the harmonic modes at Γ. One soft mode can dominate that part in a cell.", "known_error": "These weren't checked against measurements, and defect levels in a quenched cell's gap can inflate them. In 99 chalcogenide cells the electronic constant was a median 6% above that of a method in VASP, and the static one 9%. In this cell, the program warned that the k-points may be too few for this response.", "electronic_dielectric_constant": 11.9, "static_dielectric_constant": 21.5, "mean_born_charges_e": {"As": 1.86, "Se": -0.99, "Te": 1.39}}, "run_times": ["r²SCAN+rVV10 relaxation, perturbation theory with a field and Allen–Feldman sums in our DFT code (102 atoms): 3,126 s on 16 vCPUs (AMD EPYC)."]}